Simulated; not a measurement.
{"formula": "Ba2Mg", "space_group": "P4/mmm", "property": "magnetic ground state among collinear orders", "method": {"name": "r²SCAN", "program": "dft", "known_error": "On metals with no moment on V to Ni or in an f shell in our tests, it told rightly whether a magnet has a net moment or is an antiferromagnet in 4 of 7, gave moments to 7 of 18 that have no magnetic order, and made weak magnets' moments several times too large. Its competing phases and elements may have used any of our builds. Put on one zero, their energies agreed within 0.13 meV per atom in nine of ten, but about one magnetic run in fifty ended in another state."}, "notes": ["The moments are spins alone, and a site's is that within a sphere whose radius is about 0.4 of its atom's shortest bond.", "A label such as Ba2 counts that element's sites, in the structure's order.", "The polarisation is averaged over about 0.1 eV."], "caution": "Some of these results are doubtful; see the notes after them.", "values": {"magnetic_order": "ferromagnetic", "kind_of_order_is_decided_in_this_method": false, "net_moment_μB_per_formula_unit": 0.04, "magnetisation_T": 0.003, "site_moments_μB": {"Ba2": 0.06}, "spin_polarisation_at_fermi_level_percent": 15, "list_of_orders": [{"order": "parallel spins", "energy_meV_per_magnetic_atom": 0}, {"order": "no moments", "energy_meV_per_magnetic_atom": 48}]}, "structure": {"cell": {"a": 4.363, "c": 15.952}, "sites": [["Ba", "1a", 0, 0, 0], ["Ba", "1d", 0.5, 0.5, 0.5], ["Ba", "2g", 0, 0, 0.2766], ["Mg", "2h", 0.5, 0.5, 0.1389]], "relaxed_in": "r²SCAN", "starting_structure": "a calculated one from the Alexandria database"}, "ground_state": {"method": "r²SCAN", "program": "dft", "energy_above_hull_meV_per_atom": 16}, "notes_on_the_results": {"notes": ["By their coarse meshes of k-points, the list's energies can be several meV off.", "Another structure of this formula, one built by analogy in space group I4/mmm, lies 9 meV per atom below the crystal.", "The magnetic order is undecided, since a rougher run with opposed spins, which are slight within the atomic spheres, ended near or below parallel spins and wasn't followed up. The values are for the lowest of the other states. DFT often gives a metal weak moments that the real one lacks, so this one's may not be real.", "No state is clearly lower than this one, of those found from five collinear starts. The list's distances and energies, per magnetic atom, are from rougher runs with fewer k-points, on the structure relaxed from parallel spins. With the two compared states relaxed and with the full k-points, the best other state lies 37 meV per magnetic atom higher. One rougher run, whose opposed spins are slight within the atomic spheres, ended 3.4 meV per magnetic atom above parallel spins, and isn't counted among the other states. So parallel spins may lead by less or not at all. The atoms that count as magnetic here are 1/4 of the Ba."]}}